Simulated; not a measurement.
{"formula": "UAuSn", "space_group": "P6_3/mmc", "property": "magnetic ground state among collinear orders", "method": {"name": "r²SCAN", "program": "dft", "known_error": "On compounds of Ce, Yb and the actinides in our tests, it told rightly whether a magnet has a net moment or is an antiferromagnet in 29 of 41, and gave moments to 30 of 43 that have no magnetic order."}, "notes": ["The moments are spins alone, and a site's is that within a sphere whose radius is about 0.4 of its atom's shortest bond.", "The values with spin–orbit coupling rest on a further run, with no atom moved and the spins started along c. All the others leave it out.", "A partly filled 5f shell has several states in r²SCAN, and a calculation can end in one that is up to 0.1 eV per atom above the lowest, with another gap and another ranking of the magnetic orders. In our tests, r²SCAN's volumes for metals with moments on uranium ran from 4% too small to 7% too large.", "The moments on uranium are the spins alone, without the orbital moment, which opposes the spin and is usually as large or larger. The real moments on uranium, and their order, may be quite different, and in many such metals they vanish.", "The fillings of the 5f orbitals in these states weren't compared, so some of the difference between them may not be a coupling of the spins.", "DFT can miss strong correlation in the 5f bands of uranium, so the real states at the Fermi level may be quite different.", "r²SCAN can give a metal moments that are too large, or that the real one lacks, and can choose the wrong order."], "caution": "Some of these results are doubtful; see the notes after them.", "structure": {"cell": {"a": 4.746, "c": 7.564}, "sites": [["U", "2a", 0, 0, 0], ["Au", "2c", "1/3", "2/3", 0.25], ["Sn", "2d", "1/3", "2/3", 0.75]], "relaxed_in": "r²SCAN", "starting_structure": "a calculated one from the Materials Project"}, "values": {"magnetic_order": "antiferromagnetic", "kind_of_order_is_decided_in_this_method": true, "net_moment_μB_per_formula_unit": 0.0, "site_moments_μB": {"U": [2.81, -2.81]}, "with_spin_orbit": {"sizes_of_spin_moments_μB": {"U": 2.67}}, "without_it_on_the_same_k_points": {"sizes_of_spin_moments_μB": {"U": 2.81}}, "list_of_orders_from_another_structure_or_filling": [{"order": "the ground state's order (spins opposed in none of the U–U pairs at 3.95 Å and 2/3 at 4.70 Å)", "energy_meV_per_magnetic_atom": -82}, {"order": "parallel spins", "energy_meV_per_magnetic_atom": 0}, {"order": "spins opposed in all of the U–U pairs at 3.95 Å and 2/3 at 4.70 Å", "energy_meV_per_magnetic_atom": 0.1}, {"order": "spins opposed in half of the U–U pairs at 3.95 Å and none at 4.70 Å", "energy_meV_per_magnetic_atom": 9.5}]}, "ground_state": {"method": "r²SCAN", "program": "dft", "energy_above_hull_meV_per_atom": 0}, "notes_on_the_results": {"notes": ["By their coarse meshes of k-points, the list's energies can be several meV off.", "The runs in the list of orders had another structure, spin state or filling of the orbitals than the ground state, so their energies don't measure the coupling of its spins.", "The crystal's relaxation moved far from the starting structure.", "Spins are parallel out to 3.78 Å, and opposed in 2/3 of the U–U pairs at 4.75 Å and in 2/3 at 6.07 Å. The spins form alternating (100) layers, 4.1 Å apart.", "This is the lowest state found from 13 collinear starts. The list's distances and energies, per U, are from rougher runs with fewer k-points, on one structure from earlier in the search, far from the final one. With the two compared states relaxed and with the full k-points, this state lies 20 meV per U below parallel spins. The list leaves out further states, from +11.6 up.", "Parallel spins gain 183 meV per U by a distortion that changes the crystal's symmetry, to which an opposed order led, and the comparison allows for that. Much of that gain may come from another filling of the f orbitals, and not from the atoms' moves.", "In its magnetic order, a distortion strains the crystal by up to 0.6% and shifts atoms by up to 0.02 Å, which is averaged out in the structure that is given.", "Spin–orbit coupling takes the ground state's density of states at the Fermi level from 0.34 to 0.44 per eV per atom."]}}